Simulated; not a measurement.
{"formula": "K3NaCr2O8", "space_group": "P-3m1", "property": "relaxed structure and formation energy", "method": {"name": "r²SCAN", "program": "dft", "known_error": "On oxides and halides in our tests, it missed measured formation enthalpies by 0.07 eV per atom and volumes by 1% on average. Its competing phases and elements may have used any of our builds. Put on one zero, their energies agreed within 0.13 meV per atom in nine of ten, but about one magnetic run in fifty ended in another state."}, "notes": ["The hull is built from a list of measured and predicted phases of these elements, in the same method. Most of those were relaxed by a learned potential and then loosely by DFT, which in a few left the potential's cell as it was.", "In our tests the cohesive energies of 22 transition metals missed by 0.4 eV per atom on average, and a compound carries its elements' errors in proportion.", "A label such as K1 counts that element's sites, in the structure's order.", "The formation energy is relative to bcc K, bcc Na, antiferromagnetic bcc Cr and O₂ molecules.", "In a chromate or an alkali metal's vanadate, the gap in r²SCAN can be too wide, as four were by 15 to 23% in our tests."], "caution": "Some of these results are doubtful; see the notes after them.", "values": {"formation_energy_eV_per_atom": -2.137, "energy_above_hull_meV_per_atom": 0, "cohesive_energy_eV_per_atom": 4.52, "band_gap_eV": 3.32, "gap_is_direct": true, "least_direct_gap_eV": 3.32, "density_g_per_cm3": 2.82, "volume_Å3_per_atom": 15.63, "magnetic_order": "none", "dimensions_of_bonding": 3, "is_polar": false, "nearest_neighbours_Å": {"Cr–O": 1.62, "Na–O": 2.34, "K–O": 2.59}, "neighbours": {"K1": "12 O (6 at 2.90 and 6 at 3.36 Å)", "K2": "10 O (1 at 2.59, 6 at 2.92 and 3 at 3.10 Å)", "Na": "6 O at 2.34 Å [NaO₆ octahedron, angles 84 to 96°]", "Cr": "4 O (1 at 1.62 and 3 at 1.65 Å) [CrO₄ tetrahedron]", "O1": "1 Cr at 1.62 Å and 4 K (1 at 2.59 and 3 at 3.36 Å)", "O2": "1 Cr at 1.65 Å, 1 Na at 2.34 Å and 4 K (1 at 2.90, 2 at 2.92 and 1 at 3.10 Å)"}, "shortest_distances_of_other_pairs_Å": {"K–Cr": 3.27, "K–Na": 3.57, "Na–Cr": 3.94}, "lowest_mixture_of_other_formulas": [{"formula": "K2CrO4", "space_group": "Pnma", "share_of_atoms": 0.75, "formation_energy_eV_per_atom": -2.149, "structure_is_from": "the Materials Project"}, {"formula": "Na2CrO4", "space_group": "Cmcm", "share_of_atoms": 0.25, "formation_energy_eV_per_atom": -2.063, "structure_is_from": "the Materials Project"}], "energy_above_that_mixture_meV_per_atom": -9}, "measured": ["Measured at 290 K: a = 5.857 Å and c = 7.521 Å (Fábry et al., Acta Crystallographica B, 1994; COD 2101077). The relaxed volume is 2.0% smaller. In the measured cell, the relaxed fractional coordinates put every atom within 0.05 Å of its measured place.", "The measured elastic constants are C₁₁ = 60.4 GPa and C₃₃ = 64.4 GPa, at 295 K, by ultrasonic pulse-echo, on a single crystal (Radzhabov et al., 2004).", "The measured elastic constant C₄₄ is 15.1 GPa, which softens towards a ferroelastic transition on cooling, at 295 K, by ultrasonic pulse-echo, on a single crystal (Radzhabov et al., 2004).", "Measured: density 2.767 g/cm³ (hexagonal).", "Measured: volume 15.97 Å³/atom (diffraction)."], "structure": {"cell": {"a": 5.814, "c": 7.478}, "sites": [["K", "1a", 0, 0, 0], ["K", "2d", "1/3", "2/3", 0.3386], ["Na", "1b", 0, 0, 0.5], ["Cr", "2d", "1/3", "2/3", 0.7762], ["O", "2d", "1/3", "2/3", 0.9928], ["O", "6i", 0.1802, 0.8198, 0.6983]], "relaxed_in": "r²SCAN", "before_relaxation": {"source": "a measured one from the Crystallography Open Database", "space_group": "P-3m1", "cell": {"a": 5.857, "c": 7.521}, "sites": [["K", "1a", 0, 0, 0], ["K", "2d", "1/3", "2/3", 0.3326], ["Na", "1b", 0, 0, 0.5], ["Cr", "2d", "1/3", "2/3", 0.7734], ["O", "2d", "1/3", "2/3", 0.9877], ["O", "6i", 0.1813, 0.8187, 0.6972]]}}, "notes_on_the_results": {"notes": ["A learned potential took the relaxation's first steps, and DFT finished it. Its relaxation looked for no distortion of lower symmetry, except any that an order of spins or orbitals brings. A separate calculation of its harmonic phonons, in the same method, gave an imaginary mode. That may mean that the crystal would distort at 0 K. These values are for the structure as given.", "Through its 6 O, Na shares corners with 6 Cr. Through its 4 O, Cr shares corners with 3 Na. That count leaves out K.", "Another structure of this formula, a measured one (COD 2101079) in space group C2/c, lies 1 meV per atom below the crystal, which counts as a tie, and has nearly the same volume.", "The relaxed crystal is itself among the listed phases, one from the Materials Project, and the Materials Project or the COD lists a sample in its space group.", "No moments survive from a start with parallel spins.", "The band gap is direct, at M. The valence bands are as high at Γ, to within 0.01 eV."]}, "run_times": {"relaxation_and_ground_state": ["r²SCAN single point, 2 runs (14 atoms): 10 s (48 k-points, spin-polarised) and 14 s (240 k-points) on 4 vCPUs (AMD EPYC).", "r²SCAN relaxation (14 atoms, 48 k-points, 6 steps): 13 s on 4 vCPUs (AMD EPYC).", "r²SCAN single point with band energies, 2 runs (14 atoms, 48 k-points): 8 s (bands at 13 k-points) and 10 s (bands at 38 k-points) on 4 vCPUs (AMD EPYC).", "Together these used 3.7 vCPU-minutes."]}}